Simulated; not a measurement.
{"formula": "La2Ir3Si", "space_group": "R-3m", "property": "optical response and colour of a metal", "method": {"name": "r²SCAN", "program": "dft", "known_error": "In our tests on 21 metals, its reflectance near 633 nm missed the measured one by 4 percentage points in the median, but by 19 to 28 in copper, TiN and AuAl₂, and in an earlier test by 38 in VN."}, "notes": ["The spectrum is that of independent particles, without local fields or spin–orbit coupling. The free electrons' damping isn't calculated, but taken as 0.1 eV. The transitions between bands are smeared by 0.1 eV, and their lifetimes, which would smooth peaks and dips, are left out.", "A reflectance is a flat surface's at normal incidence, and the colour is that of its mirror reflection in daylight. They and ε are means over polarisations. The film is free-standing and has that mean ε, and the sunlight is AM1.5G. The sphere is far smaller than the wavelength, and a value for a range is a mean over photon energy.", "r²SCAN misplaces the f levels of La, so the transitions from or to them are unreliable.", "The lowest plasmon is taken as the first energy at which ε₁ rises through zero with an ε₂ under 2, or under 5 if that zero is sharp. The strongest peak of energy loss can lie far higher. Over 8 eV ε₁ often grazes zero, so the plasmon can be many eV wide, and another zero could have counted. Its energy hasn't been tested against measurement."], "values": {"unscreened_plasma_energy_of_free_electrons_eV": 4.54, "least_unscreened_plasma_energy_over_polarisations_eV": 4.15, "polarisation_of_plasmon_and_onset": "along c", "lowest_plasmon_eV": 14.46, "interband_onset_eV": null, "reflectance_percent": {"450 nm": 53, "550 nm": 53, "633 nm": 57, "650 nm": 58}, "permittivity_at_633_nm": {"ε1": -0.68, "ε2": 22}, "interband_ε2": {"0.5 eV": 63, "0.75 eV": 48, "1 eV": 36, "1.25 eV": 27, "1.5 eV": 28, "2 eV": 21, "3 eV": 16, "5 eV": 10}, "plasmonic_quality_−ε1/ε2_at_633_nm": 0.03, "colour_CIELAB": {"L*": 78, "a*": 3, "b*": 0, "C*": 3}, "sunlight_absorbed_by_an_opaque_piece_percent": 41, "daylight_through_a_10_nm_film_percent": 22, "width_of_hyperbolic_range_eV": 0.0, "absorption_of_a_small_sphere_in_water_um2_per_um3": {"400 to 700 nm": 13, "700 to 1350 nm": 4.5}, "mean_interband_ε2_from_800_to_2500_nm": 39}, "structure": {"cell": {"a": 5.688, "c": 12.014}, "sites": [["La", "6c", 0, 0, 0.373], ["Ir", "9d", 0.5, 0, 0.5], ["Si", "3a", 0, 0, 0]], "relaxed_in": "r²SCAN", "starting_structure": "a calculated one from the Alexandria database"}, "ground_state": {"method": "r²SCAN", "program": "dft", "energy_above_hull_meV_per_atom": 109, "magnetic_order": "none"}, "notes_on_the_results": {"notes": ["The free electrons' plasma energy is 4.54 eV (4.2 across c and 5.2 along c). The plasmon is given for light polarised along c, where the crystal conducts best. That polarisation's ε₁ first rises through zero at 2.20 eV, but with an ε₂ of 15 that is too damped to count as a plasmon. The lowest zero that is sharp, or has little loss, is the plasmon at 14.46 eV.", "Up to 8 eV, the mean ε₂ of the transitions between bands has a local peak of 66 at 0.6 eV. For light polarised along c, the ε₂ of the transitions between bands is already over 1 at 0.3 eV, the lowest energy that is looked at, so no onset is given. A clear window, in which it stays under 1 just above the plasmon, is looked for only where the plasmon lies under 5 eV.", "At 633 nm, by axis, ε is 1.4 + 25i across c and −4.9 + 17i along c.", "The absorption of a small sphere of it in water has no strong, clear peak between 0.5 and 5 eV, but rises to 50 μm² per μm³ by 5 eV. The sphere's plasmon needs ε₁ near −3.5 and a small ε₂.", "From 0.93 eV to 2.19 eV, ε₁ is negative for one polarisation and positive for another, and that is the widest of several such stretches. But to count as hyperbolic it has to be larger in size than ε₂ in both, and no such range is 0.05 eV wide. Within that stretch it comes nearest at 1.36 eV, where ε is 11 + 28i across c and −17 + 27i along c."]}, "run_times": {"this_property": ["r²SCAN single point with independent-particle optics (6 atoms, 676 k-points, 338-point k-mesh for the optics, 113 bands, k·p interpolation between the k-points): 2.1 min on 4 vCPUs (Intel Xeon)."]}}